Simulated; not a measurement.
{"formula": "SbSiSe3", "space_group": "R-3", "property": "vacancy", "of": {"defect": "Sb vacancy", "charge": 0}, "method": {"name": "r²SCAN+rVV10 supercell, relaxed in a fixed cell", "program": "dft", "known_error": "In 25 pure metals the vacancy's energy was 0.3 eV from the measured one on average and up to 1.1 eV off, and five vacancies other than O's in compounds with a gap were 0.2 to 1.1 eV too low; no alloy or metallic compound was checked, and of magnetic compounds only two oxides, whose O vacancies were 0.3 and 0.9 eV too high."}, "notes": ["It is in a supercell of 70 atoms that repeats every 12.3 Å.", "This functional tends to spread holes that may really be localised, with a distortion and a deep level, and no starting structure was made to localise a single one.", "Only the neutral defect was calculated, though in a crystal with a gap a charged one may cost less.", "The values leave out spin–orbit coupling.", "The remaining notes are on the crystal's structure and ground state.", "Without spin–orbit coupling, a narrow gap in r²SCAN+rVV10 of a compound of Sb, Te, Hg or Tl can be too wide as well as too narrow."], "caution": "Some of these results are doubtful; see the notes after them.", "structure": {"cell": {"a": 6.701, "c": 20.375}, "sites": [["Sb", "6c", 0, 0, 0.1663], ["Si", "6c", 0, 0, 0.4439], ["Se", "18f", 0.0004, 0.3259, 0.5902]], "relaxed_in": "r²SCAN+rVV10", "starting_structure": "a guess, made by putting other elements into a known structure and scaling its cell"}, "values": {"formation_energy_with_its_atom_put_in_its_element_eV": 0.69, "the_same_with_no_atom_moved_eV": 1.83, "element_as": "rhombohedral Sb (space group R-3m)", "change_of_net_moment_muB": null}, "ground_state": {"method": "r²SCAN+rVV10", "program": "dft", "energy_above_hull_meV_per_atom": 24, "magnetic_order": "none"}, "notes_on_the_results": {"notes": ["Relaxing moves the nearest atoms: 6 Se by 0.05 Å inwards on average.", "It has no moment in this cell, where both spins share an odd number of electrons equally, though a lone vacancy would have at least one unpaired. The crystal's gap in r²SCAN+rVV10 is 0.73 eV, and the vacancy leaves 3.0 holes in the valence band or near it. Electrons or holes crowd the band of so small a cell, and an estimate of that, 0.67 eV, has been taken off the energy. Even so, the vacancy's energy can lie 0.5 eV from a lone one's.", "A learned potential (PET-OMat) gave DFT its first guess, and found no other low minimum by pushing the atoms around this vacancy. From the undistorted crystal, DFT reached the same energy. Six further starting structures for DFT had a new bond between two of the vacancy's anions, or one anion moved into the empty site. Those gave no clearly lower form. Also relaxed: the same site from a starting structure with bonded anions, 1.19 eV higher (its largest move is Se's 1.10 Å and its shortest new contact is Se–Se at 2.40 Å); the same site from a starting structure with an anion in the empty site, 2.40 eV higher (its largest move is Se's 2.70 Å and its shortest new contact is Se–Se at 2.48 Å); the same site from a starting structure with an anion in the empty site, 2.44 eV higher (its largest move is Se's 2.65 Å and its shortest new contact is Se–Se at 2.47 Å).", "The crystal lies above a mixture that has elemental Sb, so Sb's chemical potential in it may be above the element's, which would raise the energy by as much."]}, "run_times": {"this_property": ["The learned potential PET-OMat, relaxations of a supercell with a vacancy (69 atoms, 1 defect position): 43 s on 16 vCPUs (AMD EPYC).", "r²SCAN+rVV10 relaxation in a fixed cell, 9 runs (2×2×2 k-mesh): from 42 s (69 atoms, 5 steps) to 2.5 min (69 atoms, 9 steps) on 16 vCPUs (AMD EPYC), summing to 15 min.", "r²SCAN+rVV10 single point, 18 runs (69 atoms): from 21 s (2×2×2 k-mesh) to 2.0 min (2×2×2 k-mesh, spin-polarised) on 16 vCPUs (AMD EPYC), summing to 22 min.", "r²SCAN+rVV10 single point, 2 runs (10 atoms): 8 s (56 k-points) and 14 s (189 k-points) on 4 vCPUs (AMD EPYC).", "Together these used 9.9 vCPU-hours.", "Its runs, timed or not, include those on the perfect crystal, but not any shared ones behind its element's energy."]}}